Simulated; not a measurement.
{"material": "amorphous SiO₂/largely crystalline HfO₂ with an oxide layer of 75% Ga and 25% Nb", "family": "dipole layers between amorphous silica and largely crystalline hafnia", "design": {"dopant": "Nb", "codopant": "Ga", "share": 75}, "added_cations_1e14_per_cm2": {"Ga": 5.44, "Nb": 1.81}, "method": "Learned potentials made this structure. NEP89 quenched the two films, and PET-MAD relaxed them, and then, with every mass set to 25 u, melted the middle of the stack at 5000 K, held it at 3200 K for 4.5 ps, cooled it to 1400 K in 9 ps and then to 100 K, and relaxed it. r²SCAN at 500 eV (PAW, Γ point, dipole correction) then relaxed it for up to 12 steps, towards 0.12 eV/Å. Atoms tagged 0 stayed where the potentials put them, and those tagged 2 moved as one body. The undoped stacks' and crystalline oxides' values were calculated beforehand in the DFT code, with the same PAW files. A threshold shift is the vacuum step of a blank, which is the same stack with a layer of HfO₂, less this stack's.", "check_against_measurements": "This method missed its check: for six elements, differences between mean shifts were 0.32 V off, where 0.25 was allowed and predicting no change gives 0.44. That supports a large change's direction, and not its size. The other quantities are unchecked. No measured shift was compared for Ga. No measured shift was compared for Nb.", "limits": "There is no silicon channel, gate metal or fixed charge, and the layer was put at the interface by hand. The potentials have no explicit long-range electrostatics. PET-MAD's energies favour large dipoles more than r²SCAN's do, so it probably exaggerates differences between layers. The slab's free faces can set its gap. The melt's height is fixed by an assumed volume for each oxide, which the added thickness mostly repeats.", "note": "This is one small glass. Its step scatters from glass to glass by 0.6 to 1.2 V, depending on the layer, so only the mean of many is a prediction. A state's shares are as the DFT code divides it among the atoms, and another division would give other shares.", "zero_of_the_shifts": "The blank only adds HfO₂ to HfO₂, which should shift nothing, yet its vacuum step lies 0.26 ± 0.05 V from that of the stack with no layer, for an unknown cause. So the zero of these shifts is unsure by about that much, and those from the blank were mostly more negative than the measured ones.", "threshold_shift_of_all_cells_V": {"mean": 0.107, "standard_error": 0.062, "cells": 126, "mean_from_the_stack_with_no_layer": 0.369}, "r2SCAN": {"vacuum_step_hafnia_less_silica_eV": -2.09, "slab_gap_eV": 4.062, "highest_filled_state_shares": {"O": 0.96, "Si": 0.03, "Hf": 0.0, "Nb": 0.0, "Ga": 0.0}, "lowest_empty_state_shares": {"O": 0.32, "Si": 0.01, "Hf": 0.05, "Nb": 0.59, "Ga": 0.02}, "threshold_shift_V": 0.628, "largest_force_left_eV_per_angstrom": 0.113, "dopants": {"Ga": {"effective_coordination_number": 3.91, "oxygen_bond_angstrom": 1.852, "share_of_its_oxygens_on_Si": 0.33, "share_of_its_oxygens_on_Hf": 0.62}, "Nb": {"effective_coordination_number": 4.03, "oxygen_bond_angstrom": 1.875, "share_of_its_oxygens_on_Si": 0.11, "share_of_its_oxygens_on_Hf": 0.44}}, "Si_O_Si_bridges": 43, "oxygens_on_one_Si": 10, "O_O_bonds": 0}, "structure_from_the_learned_potentials": {"cell_angstrom": [10.5, 10.5, 29.0], "elements": "O Si O O O O O O O O O O O Si Si Si O O Si Si O O O O Si Si O Si Si O Si O Si O O O O Si O Si Si O O O Si O O O O O Si O O O O O O O Si O Si O Si O O Si Si Si Si O O O Hf O O Hf Hf O O O O O O O O O O O O Hf O O O Hf O Hf O O O O O O Hf O Hf O O Hf Hf Hf O O Hf O O O Hf Hf O O O O Hf O Hf Hf O Hf O Hf O Hf O O Hf Hf O O O Hf O O O Hf O Nb O O O Ga O O Ga O O Ga O O Ga Ga Ga O O O Nb O", "tags": "0110011100010000110011011111000110010011100000101001011000011110001100111112112222211121222111121121222111221121222211221121212211222112221112121111111111111111111111", "positions_angstrom": [[9.02, 7.674, 6.168], [9.987, 8.904, 11.101], [3.0, 7.84, 10.754], [6.569, 7.898, 8.778], [5.704, 0.952, 7.82], [2.586, 9.146, 12.974], [6.092, 6.43, 13.116], [2.774, 1.872, 9.252], [7.184, 9.766, 6.23], [5.627, 4.313, 5.602], [6.888, 3.154, 7.487], [2.108, 4.165, 10.063], [9.786, 10.264, 6.128], [10.114, 6.482, 6.506], [3.222, 9.884, 6.448], [6.782, 3.162, 5.858], [10.418, 8.195, 12.481], [1.767, 6.222, 14.201], [4.653, 4.762, 6.868], [9.652, 3.538, 6.143], [5.6, 6.078, 10.488], [0.598, 8.699, 9.894], [3.261, 10.345, 8.0], [5.819, 2.694, 9.857], [5.347, 5.534, 12.006], [1.682, 7.485, 9.874], [2.386, 10.307, 10.561], [2.208, 9.749, 14.423], [9.175, 4.836, 8.765], [6.327, 1.685, 5.368], [5.993, 0.391, 6.296], [6.918, 10.112, 10.193], [3.221, 9.257, 11.486], [0.166, 2.249, 6.001], [3.303, 5.57, 6.443], [1.12, 4.616, 12.37], [5.41, 5.811, 7.834], [2.508, 6.942, 6.86], [4.756, 9.652, 11.581], [5.426, 2.645, 11.421], [7.68, 8.893, 9.449], [2.224, 7.022, 8.453], [3.272, 8.268, 6.368], [9.987, 6.098, 8.098], [8.67, 9.215, 6.659], [1.891, 0.118, 5.827], [8.614, 8.203, 10.584], [4.352, 3.371, 7.704], [6.107, 1.337, 12.064], [10.084, 5.055, 5.696], [0.534, 0.724, 6.53], [9.867, 4.346, 10.166], [1.067, 7.062, 6.149], [1.24, 2.143, 11.395], [5.925, 4.011, 12.114], [8.748, 9.251, 8.28], [8.274, 3.358, 5.287], [9.363, 3.619, 7.726], [5.638, 2.512, 8.293], [3.807, 2.63, 11.566], [6.26, 10.256, 11.683], [7.094, 9.463, 12.782], [0.801, 4.786, 10.784], [4.597, 10.316, 5.728], [0.81, 0.624, 8.16], [6.348, 6.304, 9.033], [2.506, 2.677, 10.594], [2.419, 5.071, 13.227], [2.168, 0.381, 9.05], [7.698, 5.417, 9.028], [9.807, 10.472, 11.454], [0.837, 6.363, 10.609], [5.361, 5.04, 19.59], [1.599, 0.736, 14.02], [7.244, 9.456, 19.879], [1.992, 0.929, 23.281], [1.824, 0.01, 19.533], [4.927, 9.261, 17.764], [3.741, 7.327, 23.712], [3.741, 10.134, 23.653], [7.24, 10.136, 23.661], [7.243, 2.078, 23.711], [3.742, 4.885, 23.658], [5.358, 6.562, 18.153], [7.186, 4.158, 20.034], [3.798, 5.688, 15.941], [8.982, 4.932, 21.705], [0.361, 8.983, 20.117], [8.99, 7.653, 21.897], [8.991, 0.931, 23.283], [5.49, 10.18, 21.699], [6.374, 10.386, 15.432], [0.222, 3.661, 19.924], [5.365, 10.258, 19.557], [7.52, 2.936, 14.991], [1.992, 6.179, 23.285], [3.58, 6.288, 19.888], [5.196, 3.978, 17.849], [8.98, 10.18, 21.699], [9.135, 1.88, 17.179], [7.239, 4.887, 23.666], [5.49, 4.931, 21.704], [5.493, 0.93, 23.285], [3.951, 1.826, 16.306], [3.801, 2.455, 18.302], [2.036, 6.707, 17.74], [3.741, 2.075, 23.711], [0.242, 3.516, 22.185], [0.216, 2.687, 18.067], [1.82, 5.291, 19.627], [1.989, 4.927, 21.703], [10.352, 0.818, 19.233], [3.743, 8.765, 22.182], [1.992, 2.401, 21.893], [5.492, 7.652, 21.9], [1.989, 10.176, 21.698], [1.924, 5.233, 16.196], [9.02, 5.148, 19.64], [0.239, 10.135, 23.651], [0.242, 7.327, 23.711], [3.676, 0.978, 19.773], [0.579, 3.236, 16.008], [0.242, 8.764, 22.181], [0.145, 6.577, 16.167], [7.242, 3.521, 22.188], [9.221, 9.684, 19.35], [7.243, 7.329, 23.713], [3.742, 3.516, 22.185], [1.911, 1.584, 18.153], [10.409, 7.149, 14.099], [0.243, 2.076, 23.71], [8.99, 6.182, 23.288], [5.494, 2.403, 21.899], [2.115, 9.234, 17.999], [3.688, 7.714, 18.442], [5.492, 6.18, 23.289], [8.992, 2.404, 21.897], [0.24, 4.886, 23.656], [5.558, 1.165, 18.123], [8.722, 6.566, 17.003], [3.817, 3.709, 20.024], [1.991, 7.65, 21.895], [9.597, 8.56, 17.645], [7.241, 8.77, 22.185], [10.232, 2.453, 13.642], [4.886, 0.207, 16.395], [8.042, 6.662, 18.816], [8.416, 7.894, 14.937], [9.174, 5.674, 13.806], [0.859, 8.244, 17.035], [1.079, 8.824, 15.191], [7.057, 5.843, 15.959], [7.512, 6.261, 14.156], [3.799, 8.943, 20.054], [3.742, 5.481, 12.417], [1.407, 2.523, 14.506], [0.193, 6.278, 19.83], [2.094, 4.105, 17.929], [5.414, 5.392, 16.649], [7.746, 9.593, 14.442], [0.203, 1.137, 12.438], [9.432, 4.728, 17.703], [9.009, 0.346, 14.727], [3.523, 9.815, 15.354], [9.016, 2.138, 15.291], [2.611, 3.875, 14.356]]}, "structure_after_r2SCAN": {"cell_angstrom": [10.5, 10.5, 29.0], "elements": "O Si O O O O O O O O O O O Si Si Si O O Si Si O O O O Si Si O Si Si O Si O Si O O O O Si O Si Si O O O Si O O O O O Si O O O O O O O Si O Si O Si O O Si Si Si Si O O O Hf O O Hf Hf O O O O O O O O O O O O Hf O O O Hf O Hf O O O O O O Hf O Hf O O Hf Hf Hf O O Hf O O O Hf Hf O O O O Hf O Hf Hf O Hf O Hf O Hf O O Hf Hf O O O Hf O O O Hf O Nb O O O Ga O O Ga O O Ga O O Ga Ga Ga O O O Nb O", "tags": "0110011100010000110011011111000110010011100000101001011000011110001100111112112222211121222111121121222111221121222211221121212211222112221112121111111111111111111111", "positions_angstrom": [[9.02, 7.674, 6.168], [9.99, 8.993, 11.05], [2.959, 7.872, 10.769], [6.569, 7.898, 8.778], [5.704, 0.952, 7.82], [2.608, 9.238, 12.983], [6.073, 6.499, 13.085], [2.785, 1.876, 9.228], [7.184, 9.766, 6.23], [5.627, 4.313, 5.602], [6.888, 3.154, 7.487], [2.101, 4.211, 10.008], [9.786, 10.264, 6.128], [10.114, 6.482, 6.506], [3.222, 9.884, 6.448], [6.782, 3.162, 5.858], [10.464, 8.325, 12.437], [1.726, 6.337, 14.132], [4.653, 4.762, 6.868], [9.652, 3.538, 6.143], [5.594, 6.096, 10.475], [0.591, 8.735, 9.843], [3.261, 10.345, 8.0], [5.81, 2.718, 9.854], [5.337, 5.58, 11.993], [1.663, 7.507, 9.861], [2.363, 10.339, 10.571], [2.199, 9.895, 14.394], [9.175, 4.836, 8.765], [6.327, 1.685, 5.368], [5.993, 0.391, 6.296], [6.912, 10.144, 10.165], [3.21, 9.293, 11.479], [0.166, 2.249, 6.001], [3.303, 5.57, 6.443], [1.144, 4.646, 12.345], [5.41, 5.811, 7.834], [2.508, 6.942, 6.86], [4.752, 9.661, 11.538], [5.392, 2.688, 11.41], [7.669, 8.907, 9.44], [2.224, 7.022, 8.453], [3.272, 8.268, 6.368], [9.987, 6.098, 8.098], [8.67, 9.215, 6.659], [1.891, 0.118, 5.827], [8.612, 8.257, 10.593], [4.352, 3.371, 7.704], [6.064, 1.37, 12.048], [10.084, 5.055, 5.696], [0.534, 0.724, 6.53], [9.864, 4.358, 10.168], [1.067, 7.062, 6.149], [1.199, 2.209, 11.316], [5.888, 4.049, 12.117], [8.748, 9.251, 8.28], [8.274, 3.358, 5.287], [9.363, 3.619, 7.726], [5.638, 2.512, 8.293], [3.773, 2.675, 11.538], [6.239, 10.296, 11.644], [7.071, 9.519, 12.76], [0.801, 4.813, 10.763], [4.597, 10.316, 5.728], [0.81, 0.624, 8.16], [6.348, 6.304, 9.033], [2.489, 2.719, 10.538], [2.413, 5.167, 13.198], [2.168, 0.381, 9.05], [7.698, 5.417, 9.028], [9.794, 10.563, 11.391], [0.814, 6.394, 10.605], [5.306, 5.264, 19.539], [1.59, 0.871, 13.979], [7.178, 9.677, 19.845], [1.927, 1.184, 23.235], [1.753, 0.242, 19.477], [4.884, 9.478, 17.726], [3.676, 7.583, 23.666], [3.676, 10.39, 23.607], [7.174, 10.392, 23.615], [7.177, 2.333, 23.665], [3.676, 5.141, 23.612], [5.313, 6.778, 18.102], [7.13, 4.386, 19.997], [3.74, 5.908, 15.924], [8.916, 5.187, 21.659], [0.292, 9.238, 20.072], [8.925, 7.909, 21.851], [8.925, 1.187, 23.237], [5.424, 10.435, 21.653], [6.363, 10.572, 15.415], [0.162, 3.889, 19.88], [5.302, 10.484, 19.515], [7.499, 3.115, 14.85], [1.926, 6.435, 23.239], [3.532, 6.516, 19.842], [5.136, 4.19, 17.801], [8.915, 10.436, 21.653], [9.081, 2.118, 17.074], [7.174, 5.143, 23.62], [5.425, 5.187, 21.658], [5.427, 1.186, 23.238], [3.887, 2.009, 16.268], [3.735, 2.666, 18.253], [1.984, 6.919, 17.709], [3.676, 2.331, 23.665], [0.177, 3.772, 22.139], [0.141, 2.914, 17.999], [1.767, 5.515, 19.581], [1.924, 5.183, 21.656], [10.27, 1.042, 19.143], [3.678, 9.021, 22.136], [1.927, 2.656, 21.847], [5.426, 7.908, 21.853], [1.923, 10.432, 21.652], [1.879, 5.417, 16.152], [8.97, 5.377, 19.593], [0.174, 10.391, 23.604], [0.177, 7.583, 23.665], [3.608, 1.199, 19.723], [0.568, 3.43, 15.946], [0.177, 9.02, 22.135], [0.114, 6.759, 16.127], [7.176, 3.776, 22.142], [9.152, 9.908, 19.295], [7.178, 7.585, 23.667], [3.677, 3.772, 22.139], [1.842, 1.808, 18.111], [10.404, 7.306, 14.059], [0.178, 2.332, 23.664], [8.925, 6.437, 23.242], [5.428, 2.659, 21.853], [2.06, 9.454, 17.961], [3.642, 7.929, 18.398], [5.427, 6.436, 23.243], [8.926, 2.66, 21.851], [0.175, 5.141, 23.61], [5.507, 1.389, 18.086], [8.68, 6.762, 16.943], [3.764, 3.94, 19.98], [1.926, 7.906, 21.849], [9.558, 8.768, 17.606], [7.176, 9.026, 22.139], [10.244, 2.592, 13.586], [4.854, 0.41, 16.354], [7.99, 6.869, 18.748], [8.386, 8.06, 14.92], [9.16, 5.842, 13.782], [0.815, 8.436, 17.007], [1.063, 8.982, 15.159], [7.017, 6.019, 15.922], [7.494, 6.424, 14.123], [3.748, 9.164, 20.009], [3.734, 5.573, 12.392], [1.406, 2.662, 14.469], [0.141, 6.5, 19.806], [2.044, 4.314, 17.89], [5.362, 5.599, 16.602], [7.71, 9.76, 14.408], [0.156, 1.251, 12.384], [9.41, 4.935, 17.662], [8.985, 0.509, 14.627], [3.502, 9.981, 15.342], [8.982, 2.314, 15.185], [2.624, 4.011, 14.356]]}, "run_times": ["melt and quench of 2 cells with the learned potential PET-MAD, 64 runs (166 atoms): 2,062 to 4,913 s each on 4 vCPUs (AMD EPYC, Intel Xeon).", "r²SCAN relaxation, 128 runs (166 atoms): 105 to 1,262 s each on 16 vCPUs (AMD EPYC, Intel Xeon).", "HSE06 single point, 4 runs (166 atoms): 441 to 734 s each on 16 vCPUs (AMD EPYC)."]}